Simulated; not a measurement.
{"formula": "InSiTe3", "space_group": "C2/m", "property": "band gap under pressure", "method": {"name": "r²SCAN+rVV10, from cells of slightly less and more volume with the shape and atoms relaxed, at 0 K", "program": "dft", "known_error": "In our tests of r²SCAN on nine mostly stiff crystals without moments, the gap's dE/d ln V was on average 1.0 eV from the measured one and its dE/dP 7 meV per GPa, though a soft crystal's error per GPa can be many times that."}, "notes": ["Its molecules, chains or layers are only weakly bound to one another, so the modulus, and any slope per GPa, is rough.", "The slopes leave out spin–orbit coupling, which can change them.", "The remaining notes are on the crystal's structure and ground state.", "Without spin–orbit coupling, a narrow gap in r²SCAN+rVV10 of a compound of Sb, Te, Hg or Tl can be too wide as well as too narrow.", "With spin–orbit coupling a gap in r²SCAN+rVV10 is usually too narrow, so it needn't be nearer the real one than the gap without."], "values": {"gap_slope_with_pressure_meV_per_GPa": -85.2, "gap_slope_with_log_volume_eV": 1.91, "least_direct_gap_slope_with_log_volume_eV": 1.47, "hydrostatic_bulk_modulus_GPa": 22.4}, "structure": {"cell": {"a": 7.067, "b": 12.245, "c": 7.675, "beta": 107.58}, "sites": [["In", "4g", 0, 0.1669, 0], ["Si", "4i", 0.4477, 0, 0.8418], ["Te", "4i", 0.2461, 0, 0.2591], ["Te", "8j", 0.2449, 0.1696, 0.7413]], "relaxed_in": "r²SCAN+rVV10", "starting_structure": "a calculated one from the Alexandria database"}, "ground_state": {"method": "r²SCAN+rVV10", "program": "dft", "energy_above_hull_meV_per_atom": 0, "band_gap_eV": 0.77, "band_gap_with_spin_orbit_eV": 0.63, "magnetic_order": "none"}, "notes_on_the_results": {"notes": ["With 2% less and more volume (steps of 0.02 in ln V), and the shape and atoms relaxed, the pressure changes by +0.50 and −0.40 GPa, which is a bulk modulus of 22.4 GPa. Each 1% of volume changes a by 0.16%, b by 0.16% and c by 0.63%, and the angles too.", "The r²SCAN+rVV10 gap changes by −39 meV when squeezed and by +37 meV when stretched, so dE/d ln V is 1.91 eV and dE/dP is −85.2 meV per GPa.", "The least direct gap changes by −30 meV when squeezed and by +29 meV when stretched, so its dE/d ln V is 1.47 eV and its dE/dP is −65.6 meV per GPa."]}, "run_times": {"this_property": ["r²SCAN+rVV10 relaxation in a fixed cell, 7 runs (10 atoms, 135 k-points): from 9 s (1 step) to 23 s (5 steps) on 16 vCPUs (AMD EPYC), summing to 2.1 min.", "r²SCAN+rVV10 single point with band energies, 3 runs (10 atoms, bands at 29 k-points): from 7 s (100 k-points) to 11 s (80 k-points) on 16 vCPUs (AMD EPYC), summing to 26 s.", "Together these used 41 vCPU-minutes."]}}